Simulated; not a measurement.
{"step": "Ge• + H₂O → Ge–OH + H", "site": "a dangling bond on Ge, backed by two Ge and one O", "place": "0.9 Å into the Ge from interface 1, Ge(001) under GeO₂", "stack": "GeO₂ on Ge(001)", "series": ["a molecule that passivates one dangling bond and frees an H atom (at H99, a dangling bond on Ge, backed by two Ge and one O) in a stack of GeO₂ on Ge(001), by the molecule", "the step X• + H₂O → X–OH + H (X is the site's own atom), at the dangling bonds in a stack of GeO₂ on Ge(001)"], "model": "The clean cell has 193 atoms and is 11.4 × 11.4 Å in the plane. It repeats 18 Å of Ge and 11 Å of amorphous GeO₂, with no vacuum. In the plane the Ge has r²SCAN's lattice constant (a = 5.677 Å). The film is one small, fully bonded network of about 3.6 g/cm³, which stands in for the glass. The channel's atoms with one, two and three bonds to O number 4, 4 and 0 at interface 1, and 1, 4 and 3 at interface 2. The cell is one of 48 networks that were annealed by switching bonds under a model of springs, with six H atoms on chosen sorts of site. The learned potential PET-MAD relaxed the lowest, and r²SCAN chose among eight for a low energy, a clean gap, a small field in the channel and a usual density. The cell was aged until 47 anneals and pushes with PET-MAD proposed nothing that r²SCAN put 0.01 eV lower. r²SCAN then relaxed its atoms and its period. A real interface has many local structures, and this is only one.", "method": "Plane-wave PAW DFT in our DFT code, with waves that fade out about a cutoff of 510 eV and end at 561, the one k-point (¼, ¼, ¼) and 0.01 eV of Gaussian smearing. A model of springs sketched routes for this step, with its possible partners and the sides from which they meet. A learned potential followed those, and proposed 4 routes. The meta-GGA r²SCAN took a single point at each one's top, and relaxed the ends of each, with all atoms free in a fixed lattice. It ran a climbing-image nudged elastic band of five inner images on 2 of them, and the one with about the lowest top is given, with a preference for the named bonds and for low ends. The screened hybrid HSE06 then relaxed that route's ends and band again. The values in the double range-separated hybrid HISS and the long-range corrected hybrid LC-ωPBE are single points on HSE06's structures. The values in r²SCAN+rVV10 and the GGA RPBE are single points on r²SCAN's structures. The periodic images of each stage's fitted dipole are removed by this study's own model of layered dielectrics. Every functional's start, top and end were solved with a search for lower electronic states. This is one step at one site of one model, and another mechanism can be lower. The energies have no vibrations, tunnelling or temperature.", "known_errors": "Against 10 measured activation energies of H₂'s reaction with dangling bonds and of the H's loss, with zero-point terms, HSE06 was 0.35 eV off on average (16% of their size). That missed our marks, but beat predicting no change between like cases. The others' mean misses were: HISS 0.36 eV (17%), r²SCAN 0.39 eV (18%). At the Si and Ge of a channel, its barriers counted from H₂ in the gas were on average 0.33 eV too low (21%), and its energies to free an H atom 0.48 eV too high (18%). Some of the measured barriers count from H₂ dissolved in the oxide, which could move that first error by 0.1 eV (6%) either way. Those are all in Si, SiGe, SiC or SiO₂, and no other material's, passivant's or step's energy was checked. In 162 cases drawn at random, a wider search from another seed found a top over 0.1 eV lower in r²SCAN for 11, by up to 1.05 eV (65% of its barrier). In 124 cases, VASP's r²SCAN barrier on the same structures differed by 0.01 eV on average (0.9%). A site alone was relaxed once from the clean stack's structure, with no search for lower forms. ", "notes": ["In HSE06 and r²SCAN the H that is given off ends bonded to Ge84, and not as a free atom.", "In HSE06 and r²SCAN the program warned that an end may lie above its minimum, which would make the barrier from it too low.", "In HSE06 the path from the end has to climb at least 0.82 eV out of a well past the top, which is more than its barrier. So no rate is given that way.", "In HSE06 the path passes a well of at least 0.82 eV, so it is more than one step, and only one of its tops was climbed.", "In HSE06 the path dips at least 0.54 eV under its start on that side of the top, so the barrier from that dip is higher.", "In HSE06 the path dips at least 0.10 eV under its end on that side of the top, so the barrier from that dip is higher.", "In r²SCAN the path from the end has to climb at least 0.79 eV out of a well past the top, which is more than its barrier. So no rate is given that way.", "In r²SCAN the path passes a well of at least 0.79 eV, so it is more than one step, and only one of its tops was climbed.", "In r²SCAN the path dips at least 0.55 eV under its start on that side of the top, so the barrier from that dip is higher.", "In r²SCAN the path dips at least 0.11 eV under its end on that side of the top, so the barrier from that dip is higher.", "In HSE06, HISS, r²SCAN, r²SCAN+rVV10 and RPBE the end has a hole in the stack's own bands, or on atoms further from the site. Its energy then may depend on this thin cell, so no barrier or reaction energy uses it.", "In LC-ωPBE the end has spin or a change of bonds elsewhere in the stack. Its energy then depends on this thin cell, so no barrier or reaction energy uses it."], "conventions": "The reaction energy is the end's less the start's. Each is this route's own local minimum, with the reactants or the products side by side, and their lowest form can lie well under it. Atoms keep their numbers in the clean stack, but for added ones and the site's own H, which follow those, and z runs across the layers. Each near atom is given in one periodic image, so a bond may cross the cell's edge. An IAO charge is an atom's charge in our DFT code's intrinsic atomic orbitals.", "bonds_in_HSE06": {"broken": ["Ge79–Ge84", "O194–H196"], "formed": ["Ge84–H196", "Ge91–O194"]}, "barrier_eV": {"HSE06": 1.66, "HISS": 1.81, "LC-ωPBE": 1.82, "r²SCAN": 1.58, "r²SCAN+rVV10": 1.59, "RPBE": 1.52}, "eV over the neutral dangling bond alone and H₂O in the gas": {"start": {"HSE06": 0.25, "HISS": 0.18, "LC-ωPBE": 0.21, "r²SCAN": 0.01, "r²SCAN+rVV10": -0.21, "RPBE": 0.78}, "top": {"HSE06": 1.92, "HISS": 2.0, "LC-ωPBE": 2.03, "r²SCAN": 1.59, "r²SCAN+rVV10": 1.38, "RPBE": 2.29}}, "agreement_of_the_functionals": {"spread_of_the_barrier": "0.30 eV, or 18% of HSE06's barrier"}, "paths": {"HSE06": {"distance_along_it_angstrom": [0.0, 2.0, 4.3, 4.99, 7.11, 9.45, 12.03], "uncorrected_energy_eV": [0.0, 0.28, -0.51, -0.54, 1.66, 1.08, 1.17], "lengths_angstrom": {"Ge79–Ge84": [2.53, 2.51, 2.48, 2.48, 2.5, 2.5, 3.28], "Ge84–H196": [3.89, 3.8, 4.04, 4.14, 3.71, 2.69, 1.58], "Ge91–O194": [3.29, 2.85, 1.89, 1.86, 1.83, 1.78, 1.75], "O194–H196": [0.97, 0.96, 1.11, 1.07, 1.53, 2.75, 2.57]}}, "r²SCAN": {"distance_along_it_angstrom": [0.0, 2.38, 4.57, 5.12, 7.26, 9.56, 12.03], "uncorrected_energy_eV": [0.0, 0.23, -0.47, -0.55, 1.58, 0.97, 1.08], "lengths_angstrom": {"Ge79–Ge84": [2.53, 2.51, 2.49, 2.49, 2.5, 2.5, 3.14], "Ge84–H196": [3.9, 3.68, 4.04, 4.13, 3.66, 2.7, 1.58], "Ge91–O194": [3.29, 2.78, 1.89, 1.85, 1.83, 1.78, 1.76], "O194–H196": [0.97, 0.96, 1.06, 1.1, 1.54, 2.73, 2.62]}}}, "hydrogen's_vibrations_in_r²SCAN": {"moving_atoms_with_all_others_held": ["H196"], "harmonic_modes_per_cm": {"start": [795, 1141, 3405], "top": ["698i", 631, 934], "end": [580, 640, 1800]}, "zero_point_energy_to_add_eV": {"barrier": {"H": -0.234, "D": -0.166}, "reverse_barrier": {"H": -0.09, "D": -0.064}, "reaction_energy": {"H": -0.144, "D": -0.102}}}, "electrons_in_HSE06": {"gap of Ge, eV": 0.67, "start": {"iao_charges": {"O194": -0.8, "H195": 0.37, "H196": 0.38, "Ge91": 0.54}, "hirshfeld_spins": {"Ge91": 0.45, "Ge81": 0.1, "Ge88": 0.09}, "localised orbitals over the valence edge of Ge": [{"eV": -0.44, "spin": "up", "filling": 1.0, "largest_shares": {"Ge91": 0.28, "Ge81": 0.09, "Ge88": 0.08, "O165": 0.05}}, {"eV": 0.75, "spin": "down", "filling": 0.0, "largest_shares": {"Ge91": 0.27, "Ge81": 0.09, "Ge88": 0.08}}]}, "top": {"iao_charges": {"O194": -0.73, "H195": 0.39, "H196": 0.15, "Ge91": 0.85}, "hirshfeld_spins": {"Ge91": 0.16, "H196": 0.1, "Ge90": 0.08, "Ge88": 0.08}, "localised orbitals over the valence edge of Ge": [{"eV": 0.33, "spin": "up", "filling": 1.0, "largest_shares": {"Ge91": 0.14, "H196": 0.11, "Ge90": 0.08, "Ge88": 0.07}}]}, "end": {"iao_charges": {"O194": -0.78, "H195": 0.38, "H196": -0.03, "Ge91": 0.95}, "hirshfeld_spins": {"Ge79": 0.39}}}, "ends_in_HSE06": {"start": [{"atom": "O194", "bonds_angstrom": {"H196": 0.971, "H195": 0.975}, "bond_angles_degrees": [106.6]}, {"atom": "H195", "bonds_angstrom": {"O194": 0.975}}, {"atom": "H196", "bonds_angstrom": {"O194": 0.971}}, {"atom": "Ge91", "bonds_angstrom": {"O165": 1.765, "Ge81": 2.483, "Ge88": 2.488}, "bond_angles_degrees": [102.2, 103.5, 108.0]}], "end": [{"atom": "O194", "bonds_angstrom": {"H195": 0.969, "Ge91": 1.754}, "bond_angles_degrees": [111.1]}, {"atom": "H195", "bonds_angstrom": {"O194": 0.969}}, {"atom": "H196", "bonds_angstrom": {"Ge84": 1.575}}, {"atom": "Ge91", "bonds_angstrom": {"O194": 1.754, "O165": 1.758, "Ge81": 2.444, "Ge88": 2.472}, "bond_angles_degrees": [102.1, 103.9, 108.3, 109.3, 111.4, 120.8]}]}, "near_atoms_in_HSE06_angstrom": {"start": {"H196": [1.73, 0.3, 1.85], "O194": [1.3, 0.66, 1.05], "Ge81": [-0.11, -0.64, -1.56], "H195": [0.74, 1.4, 1.35], "Ge91": [-1.76, 0.57, -0.15], "Ge90": [1.61, -1.8, -0.2], "O158": [0.82, -2.38, 1.29], "O170": [3.12, -0.94, 0.23], "O145": [0.15, 2.87, 1.41], "O165": [-3.01, -0.64, 0.15], "Ge76": [1.2, 0.82, -3.03], "O148": [-0.49, -1.03, 3.45], "Ge115": [0.91, -1.92, 2.96], "Ge84": [2.47, 2.21, -1.46], "O144": [2.24, -0.78, 3.1], "Ge92": [1.15, 3.71, 0.1], "Ge95": [3.87, 0.61, -0.24], "Ge88": [-2.94, 2.21, -1.6], "Ge126": [-0.89, 3.34, 2.75], "O156": [-2.49, 2.79, 2.3], "Ge94": [-4.17, -1.87, -0.35], "O187": [-3.32, -0.9, 3.03], "Ge117": [-2.05, -0.91, 4.22], "O181": [4.6, 1.55, 1.08], "Ge119": [3.86, -0.42, 3.64], "O137": [-2.17, 0.64, 4.93], "O167": [3.85, 1.32, 3.81], "Ge79": [4.01, 3.55, -2.95]}, "top, those over 0.1 Å from the start": {"H196": [0.0, 0.0, 0.0], "O194": [-0.95, 0.59, 1.05], "Ge81": [-0.01, -0.63, -1.61], "H195": [-1.12, -0.11, 1.7], "Ge91": [-2.01, 0.43, -0.43], "O170": [2.81, -0.57, 0.42], "O145": [0.47, 2.75, 1.5], "O165": [-3.18, -0.67, 0.26], "O148": [-0.68, -1.13, 3.24], "O144": [2.08, -0.64, 3.2], "Ge92": [1.24, 3.67, 0.16], "Ge88": [-3.03, 2.29, -1.58], "Ge126": [-0.76, 3.21, 2.65], "O156": [-2.4, 2.75, 2.16], "Ge94": [-4.26, -1.94, -0.31], "O187": [-3.46, -0.84, 3.09], "O181": [4.69, 1.61, 1.04], "Ge119": [3.75, -0.38, 3.61]}, "end, those over 0.1 Å from the start": {"H196": [1.11, 1.0, -0.13], "O194": [-1.0, 0.74, 1.3], "Ge81": [-0.09, -0.75, -1.68], "H195": [-1.06, -0.03, 1.88], "Ge91": [-1.72, 0.41, -0.27], "O158": [0.73, -2.28, 1.27], "O170": [2.99, -0.84, 0.4], "O145": [0.39, 2.99, 1.59], "O148": [-0.65, -1.07, 3.38], "Ge84": [2.04, 1.88, -1.06], "O144": [2.11, -0.67, 3.18], "Ge92": [1.17, 3.8, 0.2], "O156": [-2.45, 2.94, 2.23], "O187": [-3.44, -0.83, 3.09], "Ge117": [-2.16, -0.91, 4.26], "Ge119": [3.76, -0.38, 3.62], "Ge79": [4.08, 3.53, -3.03]}}, "other_routes_in_r²SCAN": ["Its top lies 0.52 eV under the given one's, and in it Ge82–Ge90 also breaks, Ge90–O194 also forms and Ge91–O194 doesn't change as named."], "run_times": ["r²SCAN relaxation in our DFT code (193 atoms): 119 s on 16 vCPUs (AMD EPYC).", "r²SCAN single point with a search for lower states in our DFT code, 5 runs (192 to 195 atoms): 159 to 1,491 s each on 16 vCPUs (AMD EPYC, Intel Xeon).", "sketches of the reaction's routes from a model of springs: 8 s on 2 vCPUs (Intel Xeon).", "searches for saddles and their ends with a learned potential, and not DFT (195 atoms): 104 s on one shared H100.", "r²SCAN single point in our DFT code, 4 runs (195 atoms): 136 to 273 s each on 16 vCPUs (AMD EPYC, Intel Xeon).", "r²SCAN relaxation of a reaction's end in our DFT code, 12 runs (192 to 195 atoms): 208 to 856 s each on 16 vCPUs (AMD EPYC, AMD EPYC 9R45, Intel Xeon, Intel Xeon 6975P-C).", "r²SCAN elastic band in our DFT code, 2 runs (195 atoms): 4,311 to 8,329 s each on 32 vCPUs (AMD EPYC 9755, Intel Xeon).", "HSE06 relaxation in our DFT code (193 atoms): 317 s on 32 vCPUs (AMD EPYC).", "HSE06 single point with a search for lower states in our DFT code, 2 runs (192 to 193 atoms): 48 to 64 s each on one H200.", "HSE06 relaxation of a reaction's end in our DFT code, 2 runs (195 atoms): 633 to 734 s each on 32 vCPUs (AMD EPYC, Intel Xeon).", "HSE06 elastic band in our DFT code (195 atoms): 8,151 s on 60 vCPUs (AMD EPYC).", "HSE06 single point with a search for lower states in our DFT code, 3 runs (195 atoms): 48 to 82 s each on one H100.", "HSE06 relaxation of a reaction's end in our DFT code (192 atoms): 31 s on one H200.", "HISS single point with a search for lower states in our DFT code, 3 runs (195 atoms): 58 to 75 s each on one H100.", "HISS single point with a search for lower states in our DFT code, 2 runs (192 to 193 atoms): 60 to 76 s each on one H200.", "RPBE single point with a search for lower states in our DFT code, 5 runs (192 to 195 atoms): 150 to 1,174 s each on 16 vCPUs (AMD EPYC, Intel Xeon).", "r²SCAN+rVV10 single point with a search for lower states in our DFT code, 5 runs (192 to 195 atoms): 278 to 574 s each on 16 vCPUs (AMD EPYC, Intel Xeon).", "LC-ωPBE single point with a search for lower states in our DFT code, 3 runs (195 atoms): 101 to 135 s each on one H100.", "LC-ωPBE single point with a search for lower states in our DFT code, 2 runs (192 to 193 atoms): 115 to 124 s each on one H200.", "r²SCAN displacements of hydrogen in our DFT code, 3 runs (195 atoms): 387 to 971 s each on 16 vCPUs (AMD EPYC, Intel Xeon)."]}